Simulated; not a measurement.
{"material": "amorphous SiO₂/largely crystalline HfO₂ with an oxide layer of 75% In and 25% V", "family": "dipole layers between amorphous silica and largely crystalline hafnia", "design": {"dopant": "In", "codopant": "V", "share": 25}, "added_cations_1e14_per_cm2": {"In": 5.44, "V": 1.81}, "method": "Learned potentials made this structure. NEP89 quenched the two films, and PET-MAD relaxed them, and then, with every mass set to 25 u, melted the middle of the stack at 5000 K, held it at 3200 K for 4.5 ps, cooled it to 1400 K in 9 ps and then to 100 K, and relaxed it. r²SCAN at 500 eV (PAW, Γ point, dipole correction) then relaxed it for up to 12 steps, towards 0.12 eV/Å. Atoms tagged 0 stayed where the potentials put them, and those tagged 2 moved as one body. The undoped stacks' and crystalline oxides' values were calculated beforehand in the DFT code, with the same PAW files. A threshold shift is the vacuum step of a blank, which is the same stack with a layer of HfO₂, less this stack's.", "check_against_measurements": "This method missed its check: for six elements, differences between mean shifts were 0.32 V off, where 0.25 was allowed and predicting no change gives 0.44. That supports a large change's direction, and not its size. The other quantities are unchecked. No measured shift was compared for In. No measured shift was compared for V.", "limits": "There is no silicon channel, gate metal or fixed charge, and the layer was put at the interface by hand. The potentials have no explicit long-range electrostatics. PET-MAD's energies favour large dipoles more than r²SCAN's do, so it probably exaggerates differences between layers. The slab's free faces can set its gap. The melt's height is fixed by an assumed volume for each oxide, which the added thickness mostly repeats.", "note": "This is one small glass. Its step scatters from glass to glass by 0.6 to 1.2 V, depending on the layer, so only the mean of many is a prediction. A state's shares are as the DFT code divides it among the atoms, and another division would give other shares.", "zero_of_the_shifts": "The blank only adds HfO₂ to HfO₂, which should shift nothing, yet its vacuum step lies 0.26 ± 0.05 V from that of the stack with no layer, for an unknown cause. So the zero of these shifts is unsure by about that much, and those from the blank were mostly more negative than the measured ones. This layer's mean shift is negative from the blank and positive from the stack with no layer, so the calculation doesn't show which way it moves a threshold.", "threshold_shift_of_all_cells_V": {"mean": -0.093, "standard_error": 0.066, "cells": 123, "mean_from_the_stack_with_no_layer": 0.174}, "r2SCAN": {"vacuum_step_hafnia_less_silica_eV": -0.93, "slab_gap_eV": 2.1, "highest_filled_state_shares": {"Si": 0.0, "O": 0.96, "Hf": 0.04, "V": 0.0, "In": 0.0}, "lowest_empty_state_shares": {"Si": 0.0, "O": 0.25, "Hf": 0.03, "V": 0.72, "In": 0.0}, "threshold_shift_V": -1.162, "largest_force_left_eV_per_angstrom": 0.084, "dopants": {"In": {"effective_coordination_number": 4.59, "oxygen_bond_angstrom": 2.113, "share_of_its_oxygens_on_Si": 0.36, "share_of_its_oxygens_on_Hf": 0.68}, "V": {"effective_coordination_number": 4.6, "oxygen_bond_angstrom": 1.79, "share_of_its_oxygens_on_Si": 0.0, "share_of_its_oxygens_on_Hf": 0.9}}, "Si_O_Si_bridges": 43, "oxygens_on_one_Si": 11, "O_O_bonds": 0}, "structure_from_the_learned_potentials": {"cell_angstrom": [10.5, 10.5, 29.0], "elements": "Si O Si Si Si O O O O Si O O Si O O O O O Si O O Si O O Si Si O Si O Si O O O O Si O O Si O Si O O O Si Si O Si Si Si O Si O O O Si O O O O O O O O Si O O O O O Si O O O Hf Hf Hf Hf Hf Hf O Hf O Hf O O O O O Hf Hf O O O O Hf O O O Hf O O O O O Hf O O O O Hf Hf Hf Hf O O O O O O O O Hf O Hf O O O Hf O O O O Hf O O O O Hf O Hf O O Hf O O O V In O In O In O O In V O O O O O In In O O O", "tags": "1111011000111011111000110010011000100100011110010011110001100100001101111212212111112121222112222111121212112122121122111121122111221122222212221111111111111111111111", "positions_angstrom": [[8.427, 9.412, 11.525], [8.108, 0.491, 11.866], [6.108, 8.452, 13.291], [2.207, 7.108, 9.329], [8.864, 7.868, 6.253], [8.719, 0.372, 16.314], [1.378, 6.741, 13.355], [5.533, 2.681, 6.59], [7.373, 4.471, 5.95], [2.384, 2.802, 8.806], [9.901, 2.491, 11.799], [9.741, 4.542, 10.292], [4.65, 5.95, 14.118], [10.433, 10.126, 8.481], [7.162, 6.519, 10.088], [8.807, 1.432, 9.613], [7.958, 9.053, 10.005], [3.25, 1.71, 9.593], [8.142, 7.567, 9.344], [9.747, 3.645, 5.301], [7.304, 3.575, 8.394], [9.928, 2.061, 5.682], [6.192, 7.058, 14.193], [9.918, 8.898, 11.762], [4.35, 5.27, 8.71], [6.373, 3.944, 7.101], [2.576, 7.954, 10.666], [0.784, 9.171, 7.469], [3.167, 4.187, 8.591], [1.592, 5.13, 13.521], [1.322, 4.335, 12.109], [6.188, 0.344, 5.572], [8.029, 0.079, 7.417], [1.421, 7.861, 8.155], [0.339, 3.603, 11.043], [2.064, 2.247, 7.342], [4.922, 0.519, 7.924], [6.417, 3.256, 9.77], [10.311, 8.581, 6.332], [8.949, 4.845, 6.083], [3.718, 6.763, 8.79], [3.086, 4.787, 14.147], [9.636, 6.957, 9.499], [10.15, 5.496, 9.04], [4.555, 0.797, 9.484], [1.906, 10.106, 6.786], [2.13, 1.106, 6.209], [8.556, 1.874, 11.135], [5.07, 1.144, 6.424], [5.334, 5.141, 7.442], [3.593, 8.946, 11.534], [1.492, 0.054, 15.463], [5.792, 1.772, 9.919], [1.27, 5.751, 9.342], [7.746, 10.481, 5.811], [3.649, 1.097, 5.626], [9.071, 6.394, 5.578], [5.327, 4.49, 9.914], [3.698, 7.21, 14.499], [9.815, 1.931, 7.31], [0.899, 1.515, 5.211], [4.24, 10.04, 10.457], [9.45, 4.824, 7.64], [9.256, 0.728, 8.249], [8.181, 7.773, 7.738], [7.981, 8.925, 5.371], [5.209, 5.268, 12.741], [7.454, 3.188, 11.078], [8.751, 1.072, 5.094], [9.3, 4.571, 14.571], [6.118, 9.805, 14.111], [1.121, 2.953, 9.791], [8.683, 0.71, 20.154], [7.049, 9.133, 23.477], [7.159, 4.778, 19.807], [8.799, 6.549, 22.378], [5.296, 1.297, 22.375], [2.221, 8.561, 14.62], [5.297, 6.546, 22.379], [0.045, 6.447, 18.389], [6.866, 6.388, 16.196], [0.429, 4.663, 14.554], [0.001, 4.883, 19.72], [8.557, 7.603, 16.93], [1.796, 10.428, 23.846], [10.472, 8.668, 14.656], [0.052, 5.14, 21.899], [1.498, 8.218, 16.672], [0.048, 9.135, 23.478], [1.797, 6.547, 22.382], [0.044, 10.389, 21.894], [10.485, 3.503, 17.986], [5.255, 9.026, 20.194], [3.546, 10.384, 21.891], [0.048, 3.883, 23.48], [7.049, 2.41, 22.088], [1.795, 2.734, 23.903], [7.394, 2.965, 17.826], [1.698, 2.415, 18.339], [3.088, 0.709, 17.944], [1.758, 9.077, 19.828], [8.799, 7.984, 23.905], [3.666, 3.444, 18.052], [5.297, 10.425, 23.848], [5.354, 7.578, 18.75], [0.049, 7.666, 22.087], [8.752, 6.387, 20.1], [5.228, 5.166, 15.508], [8.796, 10.426, 23.852], [3.53, 10.138, 19.775], [8.799, 1.298, 22.377], [3.548, 9.133, 23.476], [3.625, 4.878, 19.766], [1.797, 7.987, 23.906], [5.426, 3.767, 19.872], [4.574, 1.703, 15.893], [7.05, 10.383, 21.892], [3.547, 7.659, 22.09], [5.31, 6.25, 20.304], [1.803, 3.84, 19.792], [5.958, 8.069, 16.807], [9.047, 2.282, 16.988], [0.047, 2.417, 22.085], [6.913, 10.25, 19.8], [1.892, 1.203, 20.153], [7.049, 7.66, 22.088], [8.795, 5.175, 23.849], [10.356, 9.7, 16.401], [7.467, 8.405, 19.153], [5.226, 1.055, 20.191], [5.298, 2.733, 23.902], [3.544, 5.132, 21.896], [1.995, 7.542, 18.51], [8.532, 5.571, 15.549], [7.045, 5.134, 21.894], [3.547, 2.41, 22.088], [5.296, 5.175, 23.852], [3.546, 3.882, 23.479], [8.799, 2.734, 23.905], [1.795, 1.299, 22.374], [1.881, 6.297, 20.246], [5.298, 7.984, 23.902], [7.048, 3.881, 23.477], [1.797, 5.176, 23.858], [4.979, 8.256, 12.13], [8.868, 5.358, 13.068], [3.023, 0.745, 16.208], [7.031, 5.53, 11.874], [7.584, 8.362, 12.525], [5.937, 10.068, 16.075], [6.702, 5.867, 18.109], [5.478, 2.276, 18.364], [9.984, 8.979, 18.447], [0.245, 0.94, 17.81], [3.736, 3.707, 15.905], [9.011, 7.562, 18.535], [8.98, 3.09, 15.133], [3.769, 9.774, 15.641], [3.712, 8.701, 18.334], [2.112, 2.415, 16.22], [2.745, 9.396, 12.83], [9.894, 7.41, 13.139], [0.128, 10.496, 19.782], [6.209, 0.325, 17.935], [8.844, 3.835, 20.067], [3.635, 6.236, 18.282]]}, "structure_after_r2SCAN": {"cell_angstrom": [10.5, 10.5, 29.0], "elements": "Si O Si Si Si O O O O Si O O Si O O O O O Si O O Si O O Si Si O Si O Si O O O O Si O O Si O Si O O O Si Si O Si Si Si O Si O O O Si O O O O O O O O Si O O O O O Si O O O Hf Hf Hf Hf Hf Hf O Hf O Hf O O O O O Hf Hf O O O O Hf O O O Hf O O O O O Hf O O O O Hf Hf Hf Hf O O O O O O O O Hf O Hf O O O Hf O O O O Hf O O O O Hf O Hf O O Hf O O O V In O In O In O O In V O O O O O In In O O O", "tags": "1111011000111011111000110010011000100100011110010011110001100100001101111212212111112121222112222111121212112122121122111121122111221122222212221111111111111111111111", "positions_angstrom": [[8.364, 9.498, 11.429], [8.02, 0.542, 11.842], [5.988, 8.527, 13.099], [2.185, 7.074, 9.304], [8.864, 7.868, 6.253], [8.407, 0.478, 16.003], [1.177, 6.846, 13.178], [5.533, 2.681, 6.59], [7.373, 4.471, 5.95], [2.384, 2.802, 8.806], [9.889, 2.478, 11.778], [9.68, 4.498, 10.234], [4.378, 6.048, 13.942], [10.433, 10.126, 8.481], [7.029, 6.608, 10.013], [8.802, 1.434, 9.608], [7.886, 9.121, 9.918], [3.261, 1.745, 9.609], [8.088, 7.608, 9.33], [9.747, 3.645, 5.301], [7.304, 3.575, 8.394], [9.928, 2.061, 5.682], [6.047, 7.114, 13.951], [9.849, 8.98, 11.621], [4.35, 5.27, 8.71], [6.373, 3.944, 7.101], [2.499, 7.925, 10.634], [0.784, 9.171, 7.469], [3.167, 4.187, 8.591], [1.382, 5.246, 13.389], [1.234, 4.39, 12.011], [6.188, 0.344, 5.572], [8.029, 0.079, 7.417], [1.421, 7.861, 8.155], [0.286, 3.584, 10.984], [2.064, 2.247, 7.342], [4.922, 0.519, 7.924], [6.422, 3.245, 9.767], [10.311, 8.581, 6.332], [8.949, 4.845, 6.083], [3.718, 6.763, 8.79], [2.864, 4.948, 14.03], [9.554, 6.937, 9.558], [10.1, 5.501, 9.039], [4.546, 0.816, 9.463], [1.906, 10.106, 6.786], [2.13, 1.106, 6.209], [8.526, 1.901, 11.125], [5.07, 1.144, 6.424], [5.334, 5.141, 7.442], [3.497, 8.981, 11.414], [1.216, 0.196, 15.152], [5.786, 1.771, 9.912], [1.222, 5.742, 9.306], [7.746, 10.481, 5.811], [3.649, 1.097, 5.626], [9.071, 6.394, 5.578], [5.341, 4.495, 9.916], [3.516, 7.366, 14.289], [9.815, 1.931, 7.31], [0.899, 1.515, 5.211], [4.174, 10.024, 10.333], [9.45, 4.824, 7.64], [9.256, 0.728, 8.249], [8.181, 7.773, 7.738], [7.981, 8.925, 5.371], [4.912, 5.357, 12.562], [7.432, 3.189, 11.072], [8.751, 1.072, 5.094], [9.064, 4.672, 14.372], [5.935, 9.907, 13.853], [1.098, 2.939, 9.756], [8.379, 0.874, 19.822], [6.731, 9.315, 23.158], [6.861, 4.944, 19.526], [8.481, 6.731, 22.059], [4.978, 1.479, 22.056], [1.988, 8.681, 14.387], [4.978, 6.728, 22.06], [-0.274, 6.592, 18.047], [6.649, 6.532, 15.939], [0.191, 4.796, 14.389], [-0.305, 5.037, 19.405], [8.297, 7.816, 16.582], [1.477, 10.61, 23.528], [10.227, 8.786, 14.388], [-0.266, 5.322, 21.58], [1.224, 8.378, 16.391], [-0.27, 9.318, 23.159], [1.478, 6.729, 22.064], [-0.274, 10.571, 21.575], [10.174, 3.635, 17.672], [4.962, 9.175, 19.881], [3.227, 10.566, 21.572], [-0.27, 4.065, 23.161], [6.73, 2.592, 21.769], [1.477, 2.916, 23.584], [7.1, 3.091, 17.493], [1.399, 2.569, 18.018], [2.769, 0.833, 17.629], [1.46, 9.241, 19.527], [8.48, 8.166, 23.586], [3.386, 3.56, 17.79], [4.978, 10.608, 23.529], [5.054, 7.738, 18.434], [-0.27, 7.848, 21.769], [8.459, 6.552, 19.78], [5.014, 5.287, 15.306], [8.477, 10.608, 23.533], [3.231, 10.29, 19.466], [8.48, 1.48, 22.058], [3.23, 9.315, 23.157], [3.329, 5.028, 19.462], [1.479, 8.169, 23.587], [5.136, 3.93, 19.58], [4.322, 1.804, 15.597], [6.731, 10.565, 21.573], [3.228, 7.841, 21.771], [4.988, 6.415, 19.986], [1.501, 4.006, 19.46], [5.682, 8.21, 16.502], [8.752, 2.391, 16.697], [-0.271, 2.599, 21.766], [6.623, 10.384, 19.503], [1.581, 1.37, 19.825], [6.73, 7.842, 21.77], [8.476, 5.357, 23.53], [10.052, 9.825, 16.103], [7.195, 8.565, 18.834], [4.914, 1.212, 19.882], [4.979, 2.916, 23.583], [3.225, 5.314, 21.577], [1.698, 7.694, 18.224], [8.316, 5.635, 15.397], [6.727, 5.316, 21.575], [3.228, 2.592, 21.769], [4.977, 5.357, 23.533], [3.228, 4.064, 23.16], [8.481, 2.916, 23.586], [1.476, 1.481, 22.055], [1.546, 6.454, 19.929], [4.98, 8.167, 23.584], [6.729, 4.063, 23.158], [1.479, 5.358, 23.54], [4.879, 8.264, 11.95], [8.631, 5.46, 12.89], [2.72, 0.871, 15.896], [6.747, 5.644, 11.778], [7.5, 8.442, 12.405], [5.687, 10.227, 15.799], [6.447, 6.035, 17.835], [5.21, 2.417, 18.097], [9.702, 9.116, 18.159], [-0.054, 1.077, 17.482], [3.555, 3.792, 15.683], [8.72, 7.708, 18.21], [8.722, 3.168, 14.829], [3.519, 9.911, 15.379], [3.409, 8.846, 18.037], [1.857, 2.562, 15.916], [2.632, 9.525, 12.646], [9.671, 7.444, 12.953], [-0.175, 10.657, 19.473], [5.908, 0.463, 17.666], [8.54, 3.992, 19.759], [3.32, 6.367, 17.963]]}, "run_times": ["melt and quench of 2 cells with the learned potential PET-MAD, 64 runs (166 atoms): 2,128 to 5,548 s each on 4 vCPUs (AMD EPYC, Intel Xeon).", "r²SCAN relaxation, 127 runs (166 atoms): 118 to 1,987 s each on 16 vCPUs (AMD EPYC, Intel Xeon).", "HSE06 single point, 4 runs (166 atoms): 522 to 996 s each on 16 vCPUs (AMD EPYC, Intel Xeon)."]}